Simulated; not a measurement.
{"formula": "VO(SO4)·5H2O", "space_group": "Pmn2_1", "property": "electric field gradients and quadrupole couplings", "method": {"name": "r²SCAN+U+rVV10 (U = 1 eV on V)", "program": "dft", "known_error": "In our tests on 74 crystals, none a known magnet or with a U, 83 quadrupole couplings lay typically 10% from the measured ones, but small ones can be far off, and in four salts with nearly degenerate d orbitals Fe's Mössbauer splittings were mostly 1.6 to 3 times too large."}, "notes": ["The gradients are for atoms at rest. Vzz is the tensor's principal value of largest size. A coupling is the size of eQVzz/h, for the isotope's tabulated quadrupole moment Q (Stone, IAEA, INDC(NDS)-0833, 2021). A site's number counts its element's sites in the structure's order.", "The gradients are those of the magnetic state, whose order, uneven filling of the orbitals or slight distortion can give a site a gradient or an asymmetry that the structure's symmetry forbids. Where it makes a site's atoms differ, the largest is given. An NQR line leaves out the hyperfine field of that order, which would split it.", "Our tests had no ²H. Where water or a CH₃, NH₃ or NH₄ group turns, a measured coupling is an average, and can be far smaller.", "The remaining notes are on the crystal's structure and ground state.", "r²SCAN+U+rVV10 can choose the wrong magnetic order, or give one to a crystal that really has none.", "A U can give moments to a compound with one d electron that really has none, as it does the metal SrVO₃, and VO₂, whose ions really pair."], "caution": "The crystal's structure or ground state is in some doubt; see the notes after the results.", "values": {"sites": {"V": {"Vzz_1e21_V_per_m2": 0.99, "asymmetry": 0.13, "Vzz_axis": "at 24° to its shortest bond (to O)", "isotope": "51V", "quadrupole_coupling_size_MHz": 1.25, "highest_NQR_line_MHz": 0.267}, "H1": {"Vzz_1e21_V_per_m2": 3.63, "asymmetry": 0.11, "isotope": "2H", "quadrupole_coupling_size_MHz": 0.251, "highest_NQR_line_MHz": 0.195}, "H2": {"Vzz_1e21_V_per_m2": 3.37, "asymmetry": 0.12, "isotope": "2H", "quadrupole_coupling_size_MHz": 0.233, "highest_NQR_line_MHz": 0.182}, "H3": {"Vzz_1e21_V_per_m2": 3.2, "asymmetry": 0.11, "isotope": "2H", "quadrupole_coupling_size_MHz": 0.221, "highest_NQR_line_MHz": 0.172}, "H4": {"Vzz_1e21_V_per_m2": 3.01, "asymmetry": 0.13, "isotope": "2H", "quadrupole_coupling_size_MHz": 0.208, "highest_NQR_line_MHz": 0.163}, "H5": {"Vzz_1e21_V_per_m2": 3.1, "asymmetry": 0.13, "isotope": "2H", "quadrupole_coupling_size_MHz": 0.214, "highest_NQR_line_MHz": 0.167}, "S": {"Vzz_1e21_V_per_m2": 1.28, "asymmetry": 0.75, "isotope": "33S", "quadrupole_coupling_size_MHz": 2.14, "highest_NQR_line_MHz": 1.17}, "O1": {"Vzz_1e21_V_per_m2": -3.59, "asymmetry": 0.08, "isotope": "17O", "quadrupole_coupling_size_MHz": 2.22, "highest_NQR_line_MHz": 0.666}, "O2": {"Vzz_1e21_V_per_m2": -13.4, "asymmetry": 0.77, "isotope": "17O", "quadrupole_coupling_size_MHz": 8.31, "highest_NQR_line_MHz": 2.28}, "O3": {"Vzz_1e21_V_per_m2": 13.5, "asymmetry": 0.25, "isotope": "17O", "quadrupole_coupling_size_MHz": 8.33, "highest_NQR_line_MHz": 2.47}, "O4": {"Vzz_1e21_V_per_m2": 13.1, "asymmetry": 0.1, "isotope": "17O", "quadrupole_coupling_size_MHz": 8.13, "highest_NQR_line_MHz": 2.43}, "O5": {"Vzz_1e21_V_per_m2": 13.5, "asymmetry": 0.01, "isotope": "17O", "quadrupole_coupling_size_MHz": 8.36, "highest_NQR_line_MHz": 2.51}, "O6": {"Vzz_1e21_V_per_m2": -13.7, "asymmetry": 0.56, "isotope": "17O", "quadrupole_coupling_size_MHz": 8.51, "highest_NQR_line_MHz": 2.42}, "O7": {"Vzz_1e21_V_per_m2": -12.4, "asymmetry": 0.64, "isotope": "17O", "quadrupole_coupling_size_MHz": 7.66, "highest_NQR_line_MHz": 2.15}}}, "structure": {"cell": {"a": 7.227, "b": 9.188, "c": 5.984}, "sites": [["V", "2a", 0, 0.2135, -0.0122], ["H", "4b", 0.1084, 0.3193, 0.4061], ["H", "4b", 0.1562, 0.989, 0.1863], ["H", "4b", 0.1783, 0.4658, 0.989], ["H", "4b", 0.19, 0.8821, 0.6889], ["H", "4b", 0.2378, 0.6396, 0.3048], ["S", "2a", 0, 0.741, 0.0248], ["O", "2a", 0, 0.1628, 0.7338], ["O", "2a", 0, 0.3332, 0.3114], ["O", "2a", 0, 0.8193, 0.8099], ["O", "2a", 0, 0.8418, 0.2163], ["O", "4b", 0.1676, 0.6466, 0.0387], ["O", "4b", 0.1935, 0.0824, 0.1209], ["O", "4b", 0.2058, 0.3631, 0.9552]], "relaxed_in": "r²SCAN+U+rVV10 (U = 1 eV on V)", "starting_structure": "a calculated one from the Materials Project"}, "ground_state": {"method": "r²SCAN+U+rVV10", "program": "dft", "energy_above_hull_meV_per_atom": 1, "magnetic_order": "ferromagnetic", "kind_of_order_is_decided_in_this_method": false}, "notes_on_the_results": {"notes": ["Among the atoms of V, Vzz lies along 2 different directions.", "By Löwdin's projections, V's d orbitals hold 3.22 electrons, and dxy + dx²−y² − (dxz + dyz)/2 − dz² is +0.14, with z along the axis of Vzz. These counts move charge from anions to cations, so they compare only between sites with like neighbours, and to about 0.03 electron. A positive imbalance makes Vzz more positive, but uneven p orbitals, which aren't counted, often outweigh it.", "The remaining notes are on the crystal's structure and ground state.", "The magnetic order is undecided, since the lowest states are too close to rank with confidence.", "The electrons with a U may settle in several states, and this is the lowest that a search found in this cell."]}, "run_times": {"this_property": ["r²SCAN+U+rVV10 single point with electric field gradients (44 atoms, 96 k-points, spin-polarised): 60 s on 16 vCPUs (AMD EPYC).", "r²SCAN+U+rVV10 single point (44 atoms, 96 k-points, spin-polarised): 66 s on 16 vCPUs (Intel Xeon).", "Together these used 34 vCPU-minutes."]}}